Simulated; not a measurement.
{"formula": "LiMnGaF6", "space_group": "P-31c", "property": "band gap", "method": {"name": "HSE06, without phonons or spin–orbit coupling", "program": "dft"}, "notes": ["Excitations within a partly filled d shell can absorb light far below this gap.", "The remaining notes are on the crystal's structure and ground state.", "r²SCAN+U can choose the wrong magnetic order, or give one to a crystal that really has none."], "values": {"band_gap_eV": 5.61, "gap_type": "direct", "valence_top_at": "Γ", "conduction_bottom_at": "Γ", "least_direct_gap_eV": 5.61, "sizes_of_the_largest_moments_within_atomic_spheres_μB": {"Mn": 4.32}}, "structure": {"cell": {"a": 5.002, "c": 9.203}, "sites": [["Li", "2c", "1/3", "2/3", 0.25], ["Mn", "2b", 0, 0, 0], ["Ga", "2d", "2/3", "1/3", 0.25], ["F", "12i", 0.0158, 0.3561, 0.6352]], "relaxed_in": "r²SCAN+U (U = 1.7 eV on Mn)", "starting_structure": "a calculated one from the Alexandria database"}, "ground_state": {"method": "r²SCAN+U", "program": "dft", "energy_above_hull_meV_per_atom": 0, "band_gap_eV": 4.44, "magnetic_order": "antiferromagnetic"}, "notes_on_the_results": {"on_the_method": {"known_error": "We have no test on such salts of divalent manganese, and in our tests on ten ionic halides without moments, to which it gave 4 to 6 eV, HSE06 was 1.1 to 2.6 eV narrower than the measured band gap."}}, "run_times": {"this_property": ["HSE06 single point (18 atoms, 32 k-points, spin-polarised): 32 s on 16 vCPUs (Intel Xeon)."]}}